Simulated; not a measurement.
{"formula": "MgZn2", "space_group": "P6_3/mmc", "property": "electric field gradients and quadrupole couplings", "method": {"name": "r²SCAN", "program": "dft", "known_error": "In our tests on 74 crystals, 83 quadrupole couplings of various elements lay typically 10% from the measured ones, and within 25% four times in five, though small ones can be far off."}, "notes": ["The gradients are for atoms at rest. Vzz is the tensor's principal value of largest size. A coupling is the size of eQVzz/h, for the isotope's tabulated quadrupole moment Q (Stone, IAEA, INDC(NDS)-0833, 2021). A site's number counts its element's sites in the structure's order."], "caution": "Some of these results are doubtful; see the notes after them.", "values": {"sites": {"Mg": {"Vzz_1e21_V_per_m2": 0.3, "asymmetry": 0.0, "isotope": "25Mg", "quadrupole_coupling_size_MHz": 1.43, "highest_NQR_line_MHz": 0.428}, "Zn1": {"Vzz_1e21_V_per_m2": -2.57, "asymmetry": 0.0, "Vzz_axis": "along c", "isotope": "67Zn", "quadrupole_coupling_size_MHz": 7.57, "highest_NQR_line_MHz": 2.27}, "Zn2": {"Vzz_1e21_V_per_m2": -1.27, "asymmetry": 0.41, "Vzz_axis": "at right angles to c", "isotope": "67Zn", "quadrupole_coupling_size_MHz": 3.73, "highest_NQR_line_MHz": 1.09}}}, "structure": {"cell": {"a": 5.131, "c": 8.426}, "sites": [["Mg", "4f", "1/3", "2/3", 0.0625], ["Zn", "2a", 0, 0, 0], ["Zn", "6h", 0.8306, 0.6612, 0.25]], "relaxed_in": "r²SCAN", "starting_structure": "a calculated one from the Materials Project"}, "ground_state": {"method": "r²SCAN", "program": "dft", "energy_above_hull_meV_per_atom": 0, "magnetic_order": "none"}, "notes_on_the_results": {"notes": ["At Zn2, a coarser mesh of k-points changes the gradient by 15%.", "At Mg, a coarser mesh of k-points may change the gradient by up to a quarter, or by 0.04 × 10²¹ V/m² where it is small."]}, "run_times": {"this_property": ["r²SCAN single point with electric field gradients (12 atoms, 1,176 k-points): 9 s on 16 vCPUs (AMD EPYC).", "r²SCAN single point with electric field gradients (12 atoms, 600 k-points): 9 s on 4 vCPUs (AMD EPYC).", "Together these used 3.0 vCPU-minutes."]}}